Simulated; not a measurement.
{"formula": "LaCeY2N4", "space_group": "P2/m", "property": "band gap", "method": {"name": "HSE06, without phonons or spin–orbit coupling", "program": "dft", "known_error": "In our tests HSE06 left no gap in two magnets that are measured to have one of about 1 eV or more."}, "notes": ["The calculation keeps the crystal's symmetry, so it could miss a gap that needs orbitals or charges to order, or atoms to pair.", "The remaining notes are on the crystal's structure and ground state.", "r²SCAN leaves the 4f electron of trivalent Ce at the Fermi level, which can make an insulator a metal. A partly filled 4f shell has several states in r²SCAN, and a calculation can end in one that is up to 0.1 eV per atom above the lowest.", "r²SCAN can give a metal moments that are too large, or that the real one lacks, and can choose the wrong order."], "caution": "The crystal's structure or ground state is in some doubt; see the notes after the results.", "values": {"band_gap_eV": 0.0, "sizes_of_the_largest_moments_within_atomic_spheres_μB": {"Ce": 0.85}}, "structure": {"cell": {"a": 6.191, "b": 3.56, "c": 6.173, "beta": 109.31}, "sites": [["La", "1a", 0, 0, 0], ["Ce", "1f", 0, 0.5, 0.5], ["Y", "1e", 0.5, 0.5, 0], ["Y", "1g", 0.5, 0, 0.5], ["N", "2m", 0.2588, 0, 0.747], ["N", "2n", 0.2615, 0.5, 0.2614]], "relaxed_in": "r²SCAN", "starting_structure": "a calculated one from the Alexandria database"}, "ground_state": {"method": "r²SCAN", "program": "dft", "energy_above_hull_meV_per_atom": 38, "band_gap_eV": 0.0, "magnetic_order": "antiferromagnetic", "kind_of_order_is_decided_in_this_method": false}, "notes_on_the_results": {"notes": ["The remaining notes are on the crystal's structure and ground state.", "The magnetic order is undecided, since the lowest states are too close to rank with confidence."]}, "run_times": {"this_property": ["HSE06 single point with band energies (16 atoms, 72 k-points, bands at 7 k-points, spin-polarised): 33 min on 16 vCPUs (Intel Xeon).", "PBEsol+U single point, 2 runs (16 atoms, 8 k-points, spin-polarised): 3.7 to 4.4 min each on 4 vCPUs (Intel Xeon).", "PBEsol+U search for the lowest filling of the orbitals (16 atoms, 8 k-points, spin-polarised, light settings): 3.0 min on 4 vCPUs (Intel Xeon).", "HSE06 single point with band energies, with its SCF unconverged, 2 runs (16 atoms, 72 k-points, bands at 7 k-points, spin-polarised): 4.2 to 6.7 min each on 32 vCPUs (Intel Xeon).", "Together these used 15 vCPU-hours."]}}